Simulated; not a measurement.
{"formula": "Sr2TiIrO6", "space_group": "C2/m", "property": "electric field gradients and quadrupole couplings", "method": {"name": "r²SCAN", "program": "dft", "known_error": "In our tests on 74 crystals, none a known magnet or with a U, 83 quadrupole couplings lay typically 10% from the measured ones, but small ones can be far off, and in four salts with nearly degenerate d orbitals Fe's Mössbauer splittings were mostly 1.6 to 3 times too large."}, "notes": ["Spin–orbit coupling is left out, which can move the gradients at and beside Ir. In our tests it moved some heavy elements' by next to nothing, and Bi's in Bi₂Se₃ by over half.", "The gradients are those of the magnetic state, whose order, uneven filling of the orbitals or slight distortion can give a site a gradient or an asymmetry that the structure's symmetry forbids.", "The remaining notes are on the crystal's structure and ground state.", "Without a U, r²SCAN can turn an insulating oxide or halide with moments into a metal.", "r²SCAN can give a metal moments that are too large, or that the real one lacks, and can choose the wrong order."], "caution": "Some of these results are doubtful; see the notes after them.", "values": {"sites": null}, "structure": {"cell": {"a": 9.602, "b": 5.538, "c": 5.563, "beta": 125.4}, "sites": [["Sr", "4i", 0.2498, 0, 0.7505], ["Ti", "2a", 0, 0, 0], ["Ir", "2d", 0, 0.5, 0.5], ["O", "4i", 0.2474, 0, 0.2802], ["O", "8j", 0.0167, 0.2477, 0.7695]], "relaxed_in": "r²SCAN", "starting_structure": "a calculated one, made by putting other elements into a structure from the Materials Project or the Crystallography Open Database and relaxing it with the learned potential PET-OMat"}, "ground_state": {"method": "r²SCAN", "program": "dft", "energy_above_hull_meV_per_atom": 0, "magnetic_order": "ferromagnetic"}, "notes_on_the_results": {"notes": ["The gradients are for atoms at rest. Vzz is the tensor's principal value of largest size, in 10²¹ V/m², and η its asymmetry. C_Q is the size of eQVzz/h, for ¹⁹¹Ir, which has spin 3/2 and Q = +816 mb (Stone, IAEA, INDC(NDS)-0833, 2021). A site's number counts its element's sites in the structure's order. None is given as a value, since a gradient at Ir didn't settle.", "The gradient at Ir didn't settle, since its Vzz of about +0.35 changes by 0.21 on a coarser mesh of k-points.", "Vzz at other sites: Sr −0.96, Ti +0.15, O1 +8.12, O2 +8.14.", "At another element's site that isn't called unsure, a coarser mesh of k-points may change the gradient by up to a quarter, or by 0.04 × 10²¹ V/m² where it is small.", "The remaining notes are on the crystal's structure and ground state.", "The crystal's relaxation began in space group P-1 with 10 atoms in the primitive cell, and ended within 0.03 Å of the higher symmetry of space group C2/m.", "The moments vanish in a run with spin–orbit coupling, so the magnetic order that is given may exist only without it."]}, "run_times": {"this_property": ["r²SCAN single point with electric field gradients (10 atoms, 15×15×15 k-mesh, spin-polarised, 800 eV cutoff): 8.5 min on 32 vCPUs (AMD EPYC).", "r²SCAN single point with electric field gradients (10 atoms, 12×12×12 k-mesh, spin-polarised, 800 eV cutoff): 3.8 min on 16 vCPUs (AMD EPYC).", "Together these used 5.5 vCPU-hours."]}}